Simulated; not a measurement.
{"what": "the Ti 2p, Hf 4f and O 1s XPS lines at a defect", "defect": "interstitial H", "place": "1.7 Å from the electrode's outer plane at interface 1", "stack": "monoclinic HfO₂(010) between TiN(001) electrodes", "series": ["XPS lines: Interstitial H, in a stack of monoclinic HfO₂(010) between TiN(001) electrodes, by its depth", "XPS lines: Interstitials at interface 1, in a stack of monoclinic HfO₂(010) between TiN(001) electrodes, by the element", "XPS lines: Interstitial H at the interface, for monoclinic HfO₂ between electrodes, by the electrode"], "model": "The clean cell has 288 atoms and an area of 107 Å², with sides of 10.6 and 10.7 Å. It repeats the electrode and the oxide with no vacuum, so it's a shorted capacitor with two interfaces, whose outer planes of metal are 21.5 Å apart. The electrode is 5 atomic planes of rock-salt TiN(001). It's strained by +2.5% and −3.0% in the plane, to fit the oxide, which has r²SCAN's lattice. The oxide has its exact formula, with no further oxygen for the electrode. From interface 1 to 2, its planes of 8 cations have 12, 12, 16, 16, 16, 16, 13 and 11 O atoms before, between and after them. The electrode has drawn O outwards, so that the oxide's outer layers are rebuilt and have O vacancies of their own. The learned potential PET-MAD annealed its faces from 2200 K, with springs that kept the electrode whole and the layers from mixing. r²SCAN took the lowest of 3 such stacks, tried 14 local disturbances on it (none of the last round lowered it by over 0.06 eV), and relaxed its atoms and period. It is one model, and a real interface has many structures. ", "method": "XPS binding energies by ΔSCF in VASP 6.6.1, with plane waves to 420 eV and PAW potentials, in the meta-GGA r²SCAN, the meta-GGA LAK and the GGA PBEsol, each self-consistent. A binding energy is the total energy with one core electron taken from one atom, less the ground state's, with the atoms held. The valence electrons relax about the hole. The hole is spherical and has no spin, and the other core electrons are frozen, so there are no multiplets, spin–orbit splittings, satellites or widths. The structures were relaxed beforehand in our DFT code's r²SCAN. The runs have the one k-point (¼, ¼, 0), 0.2 eV of Gaussian smearing and no spin. The electron goes to the Fermi level, so the cell stays neutral. The hole's periodic images are removed by this study's own model of a Gaussian charge between grounded plates, with the oxide's calculated optical permittivity. The metal's electrons screen the hole, partly on its own atom, whose gain is counted in the bands within about 1 eV of the Fermi level. Holes are made only in the metal and within about 5.5 Å of it, since in so small a cell a further one and its images can pull the oxide's conduction band down to the Fermi level. The defect has the lowest form that a search found near its site, from starts that were built by rule or proposed by learned potentials. It's named as it was built, and its bonds show what it became. Only a few of the added and near atoms have a hole. Most near ones were picked for a bond to an added atom or for the largest change of their potential in our DFT code, so they aren't typical. The Fermi level sets its charge. Its own images are removed by that model too, with the static permittivity and a charge that is fitted to the far atoms' levels. The PAW files are H, Hf_sv_GW, N, O and Ti_sv. Where mixing didn't settle, a run went on by direct minimisation, and any error from FEXCP is that first try's.", "known_errors": "Against measurements, this study's HSE06 values (r²SCAN's at metals) were off on average by 0.32 eV (28.4%) in 55 shifts of atoms at interfaces or defects (with the right sign in 50 of the 51 of 0.3 eV or more), 0.33 eV (12.1%) in 16 shifts between layers (with the right sign in 16 of the 16 of 0.3 eV or more) and 0.42 eV (42% of a typical shift of 1 eV) in 38 lines counted from another element's or from a metal's Fermi level. Our marks are 25% with nine right signs in ten for each of the first two groups, and 0.5 eV for the third. By those, the first misses. Without GeO₂'s values, whose miss led us to change Ge's PAW file, the first group was 0.29 eV (26.6%) off, and the first misses. 49 more measured values have no calculated one. A measured peak's assignment to a bonding is itself often inferred, and some were measured on another shell, as Ga's and Ge's 3d. Of the shifts in the first two groups, O's 12 were 0.50 eV (32.1%) off. As a test of the frozen core, HSE06's shifts between gas molecules were set against all-electron ΔSCF in PySCF: Ti 2p was, in one shift, 0.29 eV (7%) too large; Hf 4f was, on average over 3 shifts, 0.29 eV (21%) too large; O 1s was, on average over 15 shifts, 0.02 eV (1%) off. The oxide's binding energies include this model's interface dipole, and are probably too high: against 18 measurements, such stacks' barriers for electrons in our DFT code's HSE06 were 0.8 eV off on average (25%) with oxidised interfaces and 1.3 eV (42%) with stoichiometric ones, mostly too low. In r²SCAN, in two stacks on Ru, a 4 × 4 mesh of k-points lowered the metal's line by 0.12 to 0.13 eV, which can be most of a metal atom's shift, and six of the oxide's by up to 0.06 eV (6% of a shift of 1 eV). In four stacks, twice the area moved eight of the oxide's lines by −0.07 to +0.12 eV. It raised most those whose hole draws part of an electron into the oxide, as happens where the barrier is low. ", "notes": ["With the defect, Hf131 lies 2.6 Å from its own site in the clean stack; O143 lies 1.6 Å from its own site in the clean stack; 13 bonds beyond the defect's own atoms have formed or broken, so the changes include a rearrangement of the stack.", "The electrode has drawn O outwards, so that the oxide's outer layers are rebuilt and have O vacancies of their own. ", "No value is given where the hole and its periodic images pull an empty level of the oxide down to the Fermi level, and so draw electrons from the metal, which sudden photoemission need not do. That is so in r²SCAN, LAK and PBEsol for Hf254 in the clean stack, Hf156 in the clean stack and Hf253 in the clean stack.", "A hole within 3.5 Å of the metal can take much of an electron from it. Its value is then that of this well-screened state, which lies up to about 1 eV under the poorly screened one, may hold only part of the line's intensity, and doesn't count in a mean line. That is so in r²SCAN, LAK and PBEsol for Hf131 in the clean stack and Hf131 with the defect."], "conventions": "A shift is positive where the binding energy is higher, and counts from a layer's mean line in the clean stack: Ti 2p from that of the electrode and Hf 4f and O 1s from that of the monoclinic HfO₂(010). A mean line is that of the layer's regular inner atoms, with their mean initial state and the mean screening of up to three of them. In the oxide they are those 3 to 5.5 Å from the metal, which screens them more than it would a thick film, and so unevenly that this zero is uncertain by a few tenths of an eV. A shift's initial-state part is that of the core's Kohn–Sham level in the ground state, and its final-state part is the rest, which comes from how the hole is screened. Each binding energy is calculated as a difference from the same line in a gas, and put on an absolute scale by the measured Ti 2p₃/₂ at 465.4 eV in TiCl₄ (as given in Kahk, Faraday Discuss., 236, 364, 2022) and O 1s at 539.9 eV in H₂O (as given in Huang, J. Chem. Theory Comput., 20, 7990, 2024). A shift uses no measured value. Bader charges are our DFT code's, in r²SCAN, without the hole. Atoms keep their numbers in the clean stack. A depth counts from the plane that divides two layers, which an interface's own atoms can lie on either side of. Added atoms follow the last. A change is an atom's binding energy with the defect, less its own in the clean stack. Places in Å count from the defect's centre, with z across the layers.", "mean_lines_of_the_clean_stack": [{"line": "Ti 2p", "layer": "electrode", "inner_atoms": 12, "of_which_a_hole_counts_in_the_mean": 1, "shift_eV": "the zero", "Ti 2p₃/₂ binding energy from the Fermi level, eV": {"r²SCAN": 455.09, "LAK": 454.97, "PBEsol": 455.52}, "standard_deviation_of_their_initial_state_shifts_in_PBEsol_eV": 0.02}, {"line": "Hf 4f", "layer": "monoclinic HfO₂(010)", "inner_atoms": 9, "of_which_a_hole_counts_in_the_mean": 0, "shift_eV": "the zero", "standard_deviation_of_their_initial_state_shifts_in_PBEsol_eV": 0.33}, {"line": "O 1s", "layer": "monoclinic HfO₂(010)", "inner_atoms": 25, "of_which_a_hole_counts_in_the_mean": 3, "shift_eV": "the zero", "O 1s binding energy from the Fermi level, eV": {"r²SCAN": 531.34, "LAK": 531.37, "PBEsol": 531.31}, "standard_deviation_of_their_initial_state_shifts_in_PBEsol_eV": 0.31, "part of the line that is screening by the other layers, in the continuum model, eV": -0.27}], "the_same_atoms_in_the_clean_stack": [{"atom": "Ti103", "place": "in the electrode's outer plane at interface 1", "bonds_angstrom": {"N73": 2.022, "N109": 2.036, "N97": 2.068, "N99": 2.121, "N100": 2.236, "O143": 2.35}, "bader_charge": 1.82, "Ti 2p shift, eV": {"r²SCAN": -0.06, "LAK": -0.07, "PBEsol": -0.05}, "parts_of_PBEsol's_shift_eV": {"initial_state": 0.0, "final_state": -0.05}, "Ti 2p₃/₂ binding energy from the Fermi level, eV": {"r²SCAN": 455.03, "LAK": 454.89, "PBEsol": 455.47}}, {"atom": "Hf131", "place": "2.3 Å into the monoclinic HfO₂(010) from the electrode's outer plane at interface 1", "bonds_angstrom": {"O139": 1.91, "O143": 2.067, "O127": 2.096, "O148": 2.11, "N99": 2.17, "O121": 2.389}, "bader_charge": 2.52, "Hf 4f binding energy from the Fermi level, less that of gaseous HfF₄ from the vacuum, eV": {"r²SCAN": -9.02, "LAK": -8.85, "PBEsol": -9.03}, "its_gain_of_electrons_with_the_hole_in_r²SCAN": 0.51}, {"atom": "O143", "place": "2.3 Å into the monoclinic HfO₂(010) from the electrode's outer plane at interface 1", "bonds_angstrom": {"Hf131": 2.067, "Hf133": 2.098, "Hf132": 2.221, "Ti103": 2.35}, "bader_charge": -1.41, "O 1s shift, eV": {"r²SCAN": 0.45, "LAK": 0.46, "PBEsol": 0.4}, "parts_of_PBEsol's_shift_eV": {"initial_state": 0.74, "final_state": -0.34}, "O 1s binding energy from the Fermi level, eV": {"r²SCAN": 531.78, "LAK": 531.83, "PBEsol": 531.71}, "its_gain_of_electrons_with_the_hole_in_r²SCAN": 0.0}], "with_the_defect": [{"place": "1.7 Å into the monoclinic HfO₂(010) from the electrode's outer plane at interface 1", "new_bonds_angstrom": {"Ti103–H289": 1.85, "N109–Hf131": 2.29, "O123–Hf131": 2.22, "O128–Hf131": 2.25, "Hf131–O151": 2.11, "Hf131–H289": 2.07, "Hf132–H289": 2.38, "Hf133–H289": 2.06, "Hf135–O148": 2.37, "O143–Hf153": 2.18, "O143–Hf159": 2.65}, "broken_bonds_angstrom": {"N99–Hf131": 3.74, "Ti103–O143": 3.9, "O121–Hf131": 4.75, "O127–Hf131": 4.53, "Hf131–O148": 3.6, "Hf132–O143": 3.27}, "atoms_with_a_hole": [{"atom": "Ti103", "which": "bonded to the added H", "place": "in the electrode's outer plane at interface 1", "bonds_angstrom": {"H289": 1.85, "N73": 2.014, "N99": 2.079, "N109": 2.102, "N100": 2.105, "N97": 2.18}, "bader_charge": 1.77, "Ti 2p shift, eV": {"r²SCAN": -0.22, "LAK": -0.22, "PBEsol": -0.21}, "parts_of_PBEsol's_shift_eV": {"initial_state": -0.28, "final_state": 0.07}, "Ti 2p₃/₂ binding energy from the Fermi level, eV": {"r²SCAN": 454.88, "LAK": 454.75, "PBEsol": 455.31}, "change_eV": {"r²SCAN": -0.15, "LAK": -0.15, "PBEsol": -0.16}, "parts_of_PBEsol's_change_eV": {"initial_state": -0.28, "final_state": 0.12}}, {"atom": "Hf131", "which": "bonded to the added H", "place": "2.5 Å into the monoclinic HfO₂(010) from the electrode's outer plane at interface 1", "bonds_angstrom": {"O139": 1.959, "H289": 2.074, "O151": 2.11, "O123": 2.22, "O128": 2.249, "O143": 2.285, "N109": 2.289}, "bader_charge": 2.59, "Hf 4f binding energy from the Fermi level, less that of gaseous HfF₄ from the vacuum, eV": {"r²SCAN": -8.39, "LAK": -8.23, "PBEsol": -8.43}, "its_gain_of_electrons_with_the_hole_in_r²SCAN": 0.52, "change_eV": {"r²SCAN": 0.63, "LAK": 0.62, "PBEsol": 0.6}, "parts_of_PBEsol's_change_eV": {"initial_state": 0.56, "final_state": 0.04}}, {"atom": "O143", "which": "2.1 Å from the defect's centre", "place": "3.8 Å into the monoclinic HfO₂(010) from the electrode's outer plane at interface 1", "bonds_angstrom": {"Hf153": 2.176, "Hf131": 2.285, "Hf133": 2.286, "Hf159": 2.648}, "bader_charge": -1.37, "O 1s shift, eV": {"r²SCAN": -0.48, "LAK": -0.5, "PBEsol": -0.42}, "parts_of_PBEsol's_shift_eV": {"initial_state": 0.01, "final_state": -0.43}, "O 1s binding energy from the Fermi level, eV": {"r²SCAN": 530.85, "LAK": 530.87, "PBEsol": 530.89}, "its_gain_of_electrons_with_the_hole_in_r²SCAN": 0.0, "change_eV": {"r²SCAN": -0.93, "LAK": -0.96, "PBEsol": -0.82}, "parts_of_PBEsol's_change_eV": {"initial_state": -0.73, "final_state": -0.09}}], "near_atoms_angstrom": {"H289": [0.0, 0.0, 0.0], "Ti103": [0.25, -0.1, -1.83], "Hf133": [0.19, -1.91, 0.75], "Hf131": [0.73, 1.79, 0.74], "O143": [0.62, -0.07, 2.05], "Hf132": [-2.28, 0.31, 0.6], "N97": [-1.88, 0.3, -1.63], "O122": [-1.84, -1.73, 0.37], "N109": [0.55, 1.96, -1.54], "O128": [-1.45, 2.19, 0.37], "N100": [-0.03, -2.18, -1.61], "N99": [2.28, -0.53, -1.74], "O139": [2.65, 1.56, 0.4], "Ti104": [-2.16, -1.83, -1.73], "O147": [-2.1, 0.25, 2.63], "Ti114": [-1.58, 2.41, -1.77], "O121": [2.06, -2.76, 0.47]}, "PBEsol's initial-state changes of the near atoms' lines, with no hole, eV": {"Ti103 2p": -0.28, "Hf133 4f": 0.47, "Hf131 4f": 0.56, "O143 1s": -0.73, "Hf132 4f": -0.07, "N97 1s": -0.11, "O122 1s": -0.09, "N109 1s": 0.31, "O128 1s": 0.64, "N100 1s": -0.03, "N99 1s": -0.32, "O139 1s": -0.09, "Ti104 2p": 0.07, "O147 1s": -0.16, "Ti114 2p": 0.04, "O121 1s": -0.55}}], "agreement_of_the_functionals_on_the_changes": {"margin": 0.1, "all methods": {"on_each_atom's_sign": {"agree": 3, "disagree": 0}, "on_each_pair's_order": {"agree": 3, "disagree": 0}}, "LAK against r²SCAN": {"on_each_atom's_sign": {"agree": 3, "disagree": 0}, "on_each_pair's_order": {"agree": 3, "disagree": 0}, "mean_difference": -0.0133, "mean_absolute_difference_as_percent_of_the_mean_size": 2.3, "mean_absolute_difference_in_changes_between_atoms_as_percent_of_their_mean_size": 1.9}, "PBEsol against r²SCAN": {"on_each_atom's_sign": {"agree": 3, "disagree": 0}, "on_each_pair's_order": {"agree": 3, "disagree": 0}, "mean_difference": 0.0233, "mean_absolute_difference_as_percent_of_the_mean_size": 8.8, "mean_absolute_difference_in_changes_between_atoms_as_percent_of_their_mean_size": 9.0}}, "median minutes for one hole on 32 CPUs, with each functional starting from the last one's orbitals": {"PBEsol": 16.7, "r²SCAN": 17.0, "LAK": 19.8}, "run_times": ["single points of the ground state in VASP, in PBEsol, then r²SCAN, then LAK, 2 runs (288 to 289 atoms): 1,496 to 6,211 s each on 32 vCPUs (AMD EPYC).", "single points with a core hole in VASP, in PBEsol, then r²SCAN, then LAK, 13 runs (288 to 289 atoms): 1,816 to 11,278 s each on 32 vCPUs (AMD EPYC, Intel Xeon)."]}